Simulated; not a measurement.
{"material": "amorphous Zr₂Al₂O₇", "defect": "H in place of O", "method": "These results are calculated by density functional theory, in the hybrid HSE06 unless a key names another functional. The film is modelled by 6 periodic cells, with no surface, which were chosen from 8 for a low energy and a wide gap. First the learned potential PET-MAD-S 1.6 quenched them from the melt at about 60 K/ps, with springs to keep hot anions from pairing. r²SCAN then aged each by keeping whichever of over 100 local disturbances lowered it, and r²SCAN+rVV10 relaxed it to zero stress. Plain r²SCAN then relaxed its atoms once more. Each site is a random O atom of a cell. The film only relaxes about the defect, and isn't melted or annealed with it, so an impurity that was there during growth may be bonded otherwise. Our plane-wave PAW DFT code relaxed each charge at fixed volume and spin, first in r²SCAN (500 eV) from distorted starts and from the neighbouring charges' structures, and then in HSE06 (450 eV) from the best of those, at Γ. Spin–orbit coupling and zero-point motion are left out. Charged cells have Kumagai and Oba's correction, and vertical levels that of Gake et al., both in our own code, with the film's dielectric constants from perturbation theory in r²SCAN, at Γ in one to three of its cells.", "known_error": "In our tests, mostly on vacancies, H and main-group guests in oxides and nitrides, a site's thermodynamic level in HSE06 moved by 0.05 eV in VASP at the same structures (root mean square), by 0.2 in a cell four times as large, and by 0.2 with 60% more starts, which moved a mean of six sites by 0.1. Most hardly moved, and a few by 1 eV or more. Those starts moved HSE06's vertical levels by 0.4 eV, and formation energies in both HSE06 and r²SCAN by 0.2, apart from two sites in Si₃N₄. Where we compared them, HSE06's gaps of such cells lay from about 1.5 eV under measured ones (SiO₂ and AlN) to about 1 over (Nb₂O₅), so whether a level near an edge is in a real film's gap isn't settled.", "check_against_measurements": "In HSE06, eleven vertical levels in amorphous oxides were 0.9 eV from measured absorption, photoemission and detrapping energies (root mean square), which misses our bar of 0.6, though an absorption also has the attraction that these leave out. The error in a change was 1.2 eV, against 2.1 for predicting none. HSE06's thermodynamic levels in two silicate glasses failed against redox potentials in melts: under 80% of pairs were in order, and changes were worse than predicting none. A melt compensates each charge and these cells don't, and the errors follow the defect's charge, by about 1 eV for each unit.", "definitions": "A level is the Fermi level at which two relaxed charges are equal in energy, whatever barrier lies between them. A vertical level keeps the atoms of its first charge, and has no attraction between electron and hole. Each method's edges are its own highest filled and lowest empty levels of the same cell with nothing added. They can be tail states, and they and the film's own traps can lie on the miscoordinated atoms that a fast quench leaves. U is the level at which a charge gains an electron less that at which it loses one. It is given only at sites where every carrier is on or beside the defect, so its mean needn't be the difference of the mean levels. A carrier counts as spread if under about half of it lies in a sphere of 15 atoms' volume. So small a cell can't hold a shallow, hydrogen-like state. A state with no unpaired electron is spin-restricted. Each method has its own state of each charge, which is the lowest that it found, except that one with a spread carrier has to be 0.7 eV lower to count, and one with a carrier trapped elsewhere 0.5 eV. Charges that weren't tried can be lower, as the film itself can trap further carriers. A bond is any contact within 0.45 Å of the covalent radii's sum that no third atom bridges at over 80°. Formation energies have the Fermi level at the method's own valence edge, and exchange atoms with H₂ molecules and O₂ molecules. They leave out what the glass itself gained, where undoing the defect shows a gain.", "charges_tried": ["+1", "0", "−1"], "sites": 6, "levels": [{"charges": "+1/0", "above_valence_edge_in_hse06_ev": {"mean": 4.47, "standard_deviation": 0.09, "sites": 6}, "below_conduction_edge_in_hse06_ev": {"mean": 0.8, "standard_deviation": 0.17, "sites": 6}, "above_valence_edge_by_site_in_hse06_ev": [4.56, 4.46, 4.41, 4.51, 4.34, 4.56], "above_valence_edge_where_all_carriers_are_on_or_beside_the_defect_in_hse06_ev": {"mean": 4.45, "standard_deviation": 0.11, "sites": 3}, "above_valence_edge_in_r2scan_ev": {"mean": 3.63, "standard_deviation": 0.08, "sites": 6}, "notes_on_hse06": ["At 3 of the 6 sites the spin changes on the atoms beside the H, and hardly on the H itself.", "At 3 of the 6 sites a carrier lies mainly on the film's atoms beyond the defect's first neighbours at charge 0, in a trap that the film has anyway or that the defect made."]}, {"charges": "0/−1", "above_valence_edge_in_hse06_ev": {"mean": 4.57, "standard_deviation": 0.32, "sites": 6}, "below_conduction_edge_in_hse06_ev": {"mean": 0.71, "standard_deviation": 0.3, "sites": 6}, "above_valence_edge_by_site_in_hse06_ev": [5.08, 4.19, 4.6, 4.58, 4.25, 4.68], "above_valence_edge_where_all_carriers_are_on_or_beside_the_defect_in_hse06_ev": {"mean": 4.67, "standard_deviation": 0.59, "sites": 2}, "above_valence_edge_in_r2scan_ev": {"mean": 3.76, "standard_deviation": 0.31, "sites": 6}, "notes_on_hse06": ["At 3 of the 6 sites a carrier lies mainly on the film's atoms beyond the defect's first neighbours at charge 0 and −1, in a trap that the film has anyway or that the defect made.", "At 2 of the 6 sites the spin changes on the atoms beside the H, and hardly on the H itself.", "At 1 of the 6 sites a carrier lies mainly on the film's atoms beyond the defect's first neighbours at charge −1, in a trap that the film has anyway or that the defect made."]}, {"charges": "+1/−1", "above_valence_edge_in_hse06_ev": {"mean": 4.52, "standard_deviation": 0.2, "sites": 6}, "below_conduction_edge_in_hse06_ev": {"mean": 0.75, "standard_deviation": 0.2, "sites": 6}, "above_valence_edge_by_site_in_hse06_ev": [4.82, 4.33, 4.51, 4.55, 4.29, 4.62], "above_valence_edge_where_all_carriers_are_on_or_beside_the_defect_in_hse06_ev": {"mean": 4.56, "standard_deviation": 0.37, "sites": 2}, "above_valence_edge_in_r2scan_ev": {"mean": 3.69, "standard_deviation": 0.18, "sites": 6}, "notes_on_hse06": ["At 4 of the 6 sites a carrier lies mainly on the film's atoms beyond the defect's first neighbours at charge −1, in a trap that the film has anyway or that the defect made."]}], "vertical_levels": [{"from_charge": "0", "to_charge": "+1", "above_valence_edge_in_hse06_ev": {"mean": 3.31, "standard_deviation": 0.14, "sites": 3}, "below_conduction_edge_in_hse06_ev": {"mean": 2.01, "standard_deviation": 0.24, "sites": 3}, "above_valence_edge_by_site_in_hse06_ev": [3.47, 3.22, null, null, 3.23, null], "notes_on_hse06": ["At 3 of the 6 sites there is no value, as a carrier lay away from the defect, the orbital nearest the gap wasn't the defect's, the changed state wasn't found on it, or a calculation failed. The mean leaves such sites out."]}, {"from_charge": "−1", "to_charge": "0", "above_valence_edge_in_hse06_ev": {"mean": 3.14, "standard_deviation": 1.13, "sites": 2}, "below_conduction_edge_in_hse06_ev": {"mean": 2.12, "standard_deviation": 0.73, "sites": 2}, "above_valence_edge_by_site_in_hse06_ev": [3.94, null, null, null, 2.35, null], "notes_on_hse06": ["At 4 of the 6 sites there is no value, as a carrier lay away from the defect, the orbital nearest the gap wasn't the defect's, the changed state wasn't found on it, or a calculation failed. The mean leaves such sites out."]}], "u_by_charge_in_hse06_ev": {"0": {"mean": 0.22, "standard_deviation": 0.43, "sites": 2}}, "states_in_hse06": [{"charge": "+1", "sites_where_it_is_the_lowest_of_the_charges_tried_somewhere_in_the_gap": 6, "sites_by_unpaired_electrons": {"0": 6}, "bonds_of_the_added_H": {"Zr": {"mean_number": 1.3, "mean_length_angstrom": 2.12}, "Al": {"mean_number": 1.0, "mean_length_angstrom": 1.76}}, "formation_energy_in_hse06_ev": {"mean": 1.04, "standard_deviation": 0.43, "sites": 6}, "formation_energy_in_r2scan_ev": {"mean": 2.02, "standard_deviation": 0.43, "sites": 6}}, {"charge": "0", "sites_by_where_its_carriers_lie": {"on or beside the defect": 3, "some trapped elsewhere in the film": 3}, "sites_where_it_is_the_lowest_of_the_charges_tried_somewhere_in_the_gap": 4, "sites_by_unpaired_electrons": {"1": 6}, "sites_by_element_with_most_spin": {"Zr": 6}, "the_guests_spin_and_bonds_are_of": "the 3 of these sites with no carrier elsewhere", "spin_on_the_added_H_where_the_state_has_unpaired_electrons": {"mean": 0.1, "standard_deviation": 0.04, "sites": 3}, "bonds_of_the_added_H": {"Al": {"mean_number": 1.3, "mean_length_angstrom": 1.83}, "Zr": {"mean_number": 1.3, "mean_length_angstrom": 2.08}}, "formation_energy_in_hse06_ev": {"mean": 5.51, "standard_deviation": 0.36, "sites": 6}, "formation_energy_in_r2scan_ev": {"mean": 5.65, "standard_deviation": 0.39, "sites": 6}}, {"charge": "−1", "sites_by_where_its_carriers_lie": {"some trapped elsewhere in the film": 4, "on or beside the defect": 2}, "sites_where_it_is_the_lowest_of_the_charges_tried_somewhere_in_the_gap": 6, "sites_by_unpaired_electrons": {"0": 5, "2": 1}, "sites_by_element_with_most_spin": {"Zr": 1}, "the_guests_spin_and_bonds_are_of": "the 2 of these sites with no carrier elsewhere", "bonds_of_the_added_H": {"Zr": {"mean_number": 1.5, "mean_length_angstrom": 2.05}, "Al": {"mean_number": 1.0, "mean_length_angstrom": 1.8}}, "formation_energy_in_hse06_ev": {"mean": 10.08, "standard_deviation": 0.37, "sites": 6}, "formation_energy_in_r2scan_ev": {"mean": 9.41, "standard_deviation": 0.35, "sites": 6}}], "film": {"cells": 6, "atoms_in_a_cell": {"Al": 20, "O": 70, "Zr": 20}, "atoms_of_all_its_cells_by_number_of_bonds_in_r2scan": {"Al": {"4": 47, "5": 56, "6": 17}, "O": {"2": 7, "3": 295, "4": 111, "5": 7}, "Zr": {"5": 6, "6": 38, "7": 58, "8": 18}}, "density_in_r2scan_rvv10_g_per_cm3": 4.6, "static_dielectric_constant_in_r2scan": 15.85, "electronic_dielectric_constant_in_r2scan": 3.96, "gap_in_hse06_ev": 5.27, "gap_in_r2scan_ev": 4.08, "cells_found_to_trap_one_hole_stably_with_nothing_added_in_hse06": "6 of 6", "level_of_that_hole_above_valence_edge_in_hse06_ev": {"mean": 0.92, "standard_deviation": 0.11, "sites": 6}, "cells_found_to_trap_one_electron_stably_with_nothing_added_in_hse06": "6 of 6", "level_of_that_electron_above_valence_edge_in_hse06_ev": {"mean": 4.69, "standard_deviation": 0.18, "sites": 6}}, "run_times": ["a batch of r²SCAN relaxations in our DFT code, 82 runs (110 atoms): 10 to 577 s each on 16 vCPUs (AMD EPYC, Intel Xeon).", "a batch of HSE06 relaxations in our DFT code, 33 runs (2 to 110 atoms): 13 to 717 s each on 16 vCPUs (AMD EPYC).", "a batch of HSE06 single points in our DFT code, 3 runs (110 atoms): 41 to 86 s each on 16 vCPUs (AMD EPYC)."]}